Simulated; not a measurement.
{"material": "amorphous Hf₀.₉La₀.₁O₁.₉₅ on GaAs", "family": "amorphous insulators on silicon, germanium and other cubic channels", "design": {"channel": "GaAs", "host": "Hf", "guest": "La", "share": 0.1, "nitrogen": 0}, "what": "one periodic stack of amorphous Hf₀.₉La₀.₁O₁.₉₅ and GaAs(001), with two interfaces", "formula": "Ga48Hf38La4As40O94", "method": "A stack is periodic, with two abrupt interfaces on GaAs(001), and has no native oxide, interlayer, hydrogen or fixed charge. Both of the channel's faces end in Ga. The insulator has just enough extra anions to take the electrons of the faces' cut bonds. The insulator was melted and quenched between the faces by the learned potential PET-MAD, with every mass set to 25 u, under restraints that keep the channel whole, its back bonds free of anions, the anions apart and the film unpolarised. Then r²SCAN relaxed it for up to about eight steps at one k-point, with the channel's inner planes held, and lined up the two sides by the potentials at their atoms. The insulator's edges are medians over 6 cells of the glass alone, which PET-MAD quenched and r²SCAN relaxed. They are from PBE0 with 1/ε∞ of exact exchange, in one snapshot of PET-MAD's zero-point and 300 K vibrations. The channel's edges are HSE06's at r²SCAN's lattice, with the valence edge raised as spin–orbit coupling raises r²SCAN's. The code is our DFT code, but for the channel's lattice and spin–orbit shift and the glass's ε∞, which are VASP's.", "check_against_measurements": {"summary": "This method failed its check, against internal photoemission from one group on 12 channels and photoemission from seven groups on silicon. Between channels, a change in the insulator's conduction edge over the channel's valence edge was 0.68 eV off (root mean square), where 0.5 was allowed and predicting no change gives 0.70. A change of insulator was 0.69 eV off for electrons, against 0.64, and 0.87 for holes, against 0.92. Without silica, both were about twice as far off as predicting no change. Against internal photoemission, the conduction edges of insulators other than silica lay 0.5 eV too low on silicon, on average, and 0.5 eV too high on germanium. Barriers for holes were 0.7 eV too high on average, and Al₂O₃'s and HfO₂'s on silicon 0.9 to 2.3 eV too high. Nine of the alloy channels weren't compared, SiGe among them. The channel's gap, which the barrier for electrons subtracts, is unchecked, as are the density, the permittivity and the bonds.", "properties": {}}, "caveats": ["The potential feels no long-range field, and it sets where the ions near the interface end up, and so the interface's dipole. Melting eight pairs again in r²SCAN moved their mean barriers by up to 0.7 eV, and the standard errors leave that out.", "A stack has a gap if r²SCAN gives it over 0.3 eV at its one k-point. The others are averaged in, and the mean is unsound if they are the majority.", "By our own rule, a cell is partly crystallised if its cations' strongest Bragg peak is over half a perfect crystal's. Glassy ones have 0.15 to 0.4 of it, and some lie between.", "The hybrid's gaps of these glasses can miss those of real films by about 2 eV either way. Silica's is 9.9 eV against a measured 8.9 (Afanas'ev and Stesmans, 2000)."], "this_stack": {"electron_barrier_ev": 2.023, "hole_barrier_ev": 2.823, "r2scan_gap_at_one_k_point_ev": 1.707}, "mean_of_all_stacks": {"electron_barrier_ev": 1.984, "hole_barrier_ev": 2.861, "percent_with_a_gap": 100.0}, "partly_crystallised": false, "strongest_bragg_peak_of_the_cations": 0.333, "mean_atom_of_the_channel_faces": {"bonds_to_insulator_anions": 2.062, "bonds_to_insulator_cations": 0.062, "bonds_along_the_face": 0.0, "share_with_under_four_bonds": 0.0}, "largest_force_left_ev_angstrom": 0.106, "quench_ps": 13.8, "structure_from_learned_potential": {"lattice_angstrom": [[11.336, 0.0, 0.0], [0.0, 11.336, 0.0], [0.0, 0.0, 30.36]], "sites_fractional": [["Ga", 0.0068, 0.0329, 0.463], ["Ga", 0.2532, 0.2083, 0.4778], ["Ga", 0.9734, 0.4546, 0.4585], ["Ga", 0.2369, 0.7785, 0.4714], ["Ga", 0.5442, 0.0356, 0.4692], ["Ga", 0.7429, 0.2574, 0.4647], ["Ga", 0.448, 0.4628, 0.464], ["Ga", 0.7999, 0.781, 0.4765], ["As", 0.1304, 0.3534, 0.4207], ["As", 0.3834, 0.118, 0.4226], ["As", 0.1226, 0.8901, 0.4191], ["As", 0.3556, 0.6299, 0.4241], ["As", 0.6145, 0.3826, 0.421], ["As", 0.866, 0.1332, 0.4174], ["As", 0.6394, 0.8738, 0.428], ["As", 0.8802, 0.6286, 0.4241], ["Ga", 0.0004, 0.2506, 0.372], ["Ga", 0.2558, 0.0025, 0.373], ["Ga", 0.0023, 0.7505, 0.3741], ["Ga", 0.2403, 0.4956, 0.3748], ["Ga", 0.4981, 0.2503, 0.3739], ["Ga", 0.7487, 0.9972, 0.3737], ["Ga", 0.4976, 0.7478, 0.377], ["Ga", 0.7483, 0.5063, 0.375], ["As", 0.125, 0.125, 0.3267], ["As", 0.375, 0.375, 0.3267], ["As", 0.125, 0.625, 0.3267], ["As", 0.375, 0.875, 0.3267], ["As", 0.625, 0.125, 0.3267], ["As", 0.875, 0.375, 0.3267], ["As", 0.625, 0.625, 0.3267], ["As", 0.875, 0.875, 0.3267], ["Ga", 0.0, 0.0, 0.2801], ["Ga", 0.25, 0.25, 0.2801], ["Ga", 0.0, 0.5, 0.2801], ["Ga", 0.25, 0.75, 0.2801], ["Ga", 0.5, 0.0, 0.2801], ["Ga", 0.75, 0.25, 0.2801], ["Ga", 0.5, 0.5, 0.2801], ["Ga", 0.75, 0.75, 0.2801], ["As", 0.125, 0.375, 0.2334], ["As", 0.375, 0.125, 0.2334], ["As", 0.125, 0.875, 0.2334], ["As", 0.375, 0.625, 0.2334], ["As", 0.625, 0.375, 0.2334], ["As", 0.875, 0.125, 0.2334], ["As", 0.625, 0.875, 0.2334], ["As", 0.875, 0.625, 0.2334], ["Ga", 0.0, 0.25, 0.1867], ["Ga", 0.25, 0.0, 0.1867], ["Ga", 0.0, 0.75, 0.1867], ["Ga", 0.25, 0.5, 0.1867], ["Ga", 0.5, 0.25, 0.1867], ["Ga", 0.75, 0.0, 0.1867], ["Ga", 0.5, 0.75, 0.1867], ["Ga", 0.75, 0.5, 0.1867], ["As", 0.125, 0.125, 0.14], ["As", 0.375, 0.375, 0.14], ["As", 0.125, 0.625, 0.14], ["As", 0.375, 0.875, 0.14], ["As", 0.625, 0.125, 0.14], ["As", 0.875, 0.375, 0.14], ["As", 0.625, 0.625, 0.14], ["As", 0.875, 0.875, 0.14], ["Ga", 0.0035, 0.9961, 0.0939], ["Ga", 0.2507, 0.2547, 0.0926], ["Ga", 0.0016, 0.5046, 0.0941], ["Ga", 0.2508, 0.7542, 0.0919], ["Ga", 0.4983, 0.0002, 0.0896], ["Ga", 0.7406, 0.2554, 0.0933], ["Ga", 0.5046, 0.4959, 0.0906], ["Ga", 0.7462, 0.7527, 0.0944], ["As", 0.1384, 0.3969, 0.0464], ["As", 0.3649, 0.1329, 0.0413], ["As", 0.1231, 0.8735, 0.0426], ["As", 0.3824, 0.6307, 0.0467], ["As", 0.6196, 0.367, 0.037], ["As", 0.8757, 0.1316, 0.054], ["As", 0.627, 0.8685, 0.044], ["As", 0.8735, 0.6286, 0.0493], ["Ga", 0.9974, 0.2672, 0.0135], ["Ga", 0.2016, 0.0387, 0.9983], ["Ga", 0.9808, 0.7558, 0.9977], ["Ga", 0.2707, 0.5183, 0.9934], ["Ga", 0.4521, 0.2743, 0.9869], ["Ga", 0.7732, 0.9913, 0.0084], ["Ga", 0.4996, 0.7435, 0.9937], ["Ga", 0.7826, 0.4793, 0.0027], ["O", 0.3833, 0.4165, 0.9679], ["Hf", 0.1052, 0.6064, 0.5559], ["O", 0.9415, 0.7001, 0.5595], ["O", 0.0968, 0.1453, 0.4935], ["O", 0.9434, 0.1245, 0.8971], ["O", 0.6425, 0.1559, 0.4954], ["Hf", 0.9436, 0.8501, 0.8309], ["Hf", 0.6399, 0.2236, 0.6865], ["O", 0.2208, 0.1713, 0.7626], ["O", 0.0858, 0.5478, 0.8787], ["O", 0.3301, 0.6734, 0.7846], ["O", 0.6378, 0.2399, 0.6224], ["O", 0.4402, 0.5072, 0.7331], ["O", 0.7297, 0.7066, 0.5234], ["Hf", 0.1426, 0.3972, 0.8461], ["O", 0.0792, 0.733, 0.8279], ["Hf", 0.7928, 0.6387, 0.5888], ["O", 0.2883, 0.0292, 0.7011], ["O", 0.4384, 0.1875, 0.9356], ["O", 0.9109, 0.3815, 0.9819], ["O", 0.2977, 0.1295, 0.5337], ["Hf", 0.6273, 0.3726, 0.8382], ["Hf", 0.1291, 0.1664, 0.5678], ["O", 0.4111, 0.8075, 0.6773], ["O", 0.0887, 0.1613, 0.9817], ["O", 0.7429, 0.3507, 0.7208], ["O", 0.4066, 0.3986, 0.616], ["O", 0.6907, 0.1997, 0.8522], ["O", 0.7631, 0.0944, 0.6855], ["O", 0.0021, 0.025, 0.7246], ["O", 0.5735, 0.4057, 0.6739], ["O", 0.7958, 0.3657, 0.8059], ["O", 0.7304, 0.8218, 0.9246], ["O", 0.5462, 0.6436, 0.9436], ["Hf", 0.1274, 0.7201, 0.8947], ["O", 0.2782, 0.9075, 0.6215], ["Hf", 0.7609, 0.9561, 0.6317], ["O", 0.7411, 0.0551, 0.9543], ["O", 0.0496, 0.9841, 0.8172], ["O", 0.6938, 0.5267, 0.8631], ["Hf", 0.9233, 0.3818, 0.5554], ["O", 0.719, 0.7904, 0.6102], ["Hf", 0.3368, 0.9676, 0.5573], ["O", 0.5059, 0.1157, 0.706], ["La", 0.0875, 0.9284, 0.664], ["O", 0.9365, 0.9286, 0.6084], ["O", 0.3392, 0.3528, 0.488], ["O", 0.6636, 0.6619, 0.6976], ["Hf", 0.3906, 0.7972, 0.8263], ["O", 0.2299, 0.4528, 0.7908], ["O", 0.979, 0.5102, 0.712], ["O", 0.4654, 0.3237, 0.8139], ["O", 0.0271, 0.2682, 0.7287], ["O", 0.8431, 0.6954, 0.8583], ["Hf", 0.3072, 0.7187, 0.6298], ["O", 0.8997, 0.8937, 0.983], ["O", 0.8908, 0.4038, 0.8778], ["Hf", 0.3716, 0.0889, 0.7536], ["Hf", 0.1772, 0.2447, 0.69], ["Hf", 0.4181, 0.5335, 0.9111], ["O", 0.8746, 0.6348, 0.6494], ["O", 0.5887, 0.4957, 0.7909], ["Hf", 0.056, 0.1202, 0.7783], ["O", 0.8651, 0.8319, 0.7702], ["O", 0.8564, 0.3574, 0.4913], ["Hf", 0.5899, 0.4133, 0.6054], ["Hf", 0.6309, 0.0217, 0.8348], ["O", 0.2304, 0.6122, 0.6811], ["Hf", 0.9086, 0.3844, 0.7486], ["Hf", 0.3514, 0.4609, 0.6766], ["La", 0.5231, 0.719, 0.5276], ["O", 0.6148, 0.5968, 0.5982], ["O", 0.0313, 0.7331, 0.704], ["Hf", 0.4005, 0.5058, 0.8005], ["O", 0.1924, 0.3282, 0.5604], ["Hf", 0.8465, 0.9523, 0.9206], ["O", 0.2796, 0.8106, 0.8762], ["Hf", 0.8538, 0.7067, 0.7122], ["Hf", 0.7048, 0.66, 0.9088], ["Hf", 0.0596, 0.5705, 0.6581], ["La", 0.4094, 0.9745, 0.917], ["Hf", 0.8211, 0.9973, 0.7407], ["O", 0.1418, 0.9757, 0.5584], ["O", 0.8012, 0.5745, 0.761], ["O", 0.3404, 0.2918, 0.7004], ["O", 0.9137, 0.9077, 0.4975], ["La", 0.1382, 0.6304, 0.7632], ["O", 0.0303, 0.656, 0.9514], ["O", 0.438, 0.6054, 0.6481], ["O", 0.4497, 0.7874, 0.5913], ["O", 0.1666, 0.4079, 0.6657], ["O", 0.092, 0.3451, 0.9189], ["O", 0.3144, 0.4322, 0.8683], ["Hf", 0.0052, 0.8647, 0.5518], ["O", 0.4475, 0.6221, 0.8534], ["O", 0.2695, 0.6052, 0.939], ["O", 0.8007, 0.5565, 0.9473], ["O", 0.5054, 0.9973, 0.5269], ["O", 0.2738, 0.5744, 0.5732], ["O", 0.0015, 0.4805, 0.7993], ["O", 0.0136, 0.4941, 0.5991], ["O", 0.0298, 0.4884, 0.5148], ["O", 0.1438, 0.1453, 0.6356], ["O", 0.5365, 0.8751, 0.8532], ["O", 0.8713, 0.139, 0.7861], ["Hf", 0.8478, 0.5417, 0.8271], ["O", 0.4714, 0.1051, 0.8489], ["O", 0.5941, 0.9212, 0.6566], ["Hf", 0.6279, 0.5058, 0.7273], ["O", 0.6628, 0.013, 0.7728], ["Hf", 0.109, 0.1665, 0.9145], ["O", 0.3722, 0.9391, 0.7854], ["O", 0.7733, 0.4475, 0.581], ["O", 0.2311, 0.2177, 0.8689], ["O", 0.003, 0.8531, 0.8976], ["O", 0.1254, 0.7469, 0.5156], ["Hf", 0.5661, 0.7371, 0.6462], ["Hf", 0.9735, 0.4791, 0.9286], ["Hf", 0.3473, 0.4096, 0.554], ["O", 0.038, 0.2573, 0.8254], ["O", 0.7165, 0.052, 0.5812], ["O", 0.3458, 0.843, 0.5087], ["O", 0.5274, 0.3876, 0.8943], ["O", 0.8246, 0.8726, 0.69], ["O", 0.9623, 0.2224, 0.5701], ["O", 0.4442, 0.0675, 0.6023], ["O", 0.4639, 0.5277, 0.5199], ["Hf", 0.5774, 0.1398, 0.5629], ["O", 0.4133, 0.8616, 0.9724], ["O", 0.1229, 0.7154, 0.6147], ["Hf", 0.8683, 0.2262, 0.847], ["Hf", 0.4033, 0.2566, 0.8743], ["Hf", 0.4237, 0.9796, 0.66], ["O", 0.7979, 0.9627, 0.8544], ["O", 0.525, 0.3161, 0.5546], ["O", 0.2156, 0.0301, 0.9367]]}, "structure_after_r2scan": {"lattice_angstrom": [[11.336, 0.0, 0.0], [0.0, 11.336, 0.0], [0.0, 0.0, 30.36]], "sites_fractional": [["Ga", 0.0068, 0.026, 0.4625], ["Ga", 0.2531, 0.2016, 0.478], ["Ga", 0.9715, 0.4501, 0.4583], ["Ga", 0.2384, 0.7689, 0.471], ["Ga", 0.5454, 0.029, 0.468], ["Ga", 0.7429, 0.2514, 0.4642], ["Ga", 0.4485, 0.4555, 0.464], ["Ga", 0.8012, 0.7739, 0.4759], ["As", 0.1293, 0.3508, 0.4208], ["As", 0.3846, 0.1145, 0.4223], ["As", 0.125, 0.8855, 0.4192], ["As", 0.3563, 0.6234, 0.4238], ["As", 0.6153, 0.3789, 0.4209], ["As", 0.867, 0.1285, 0.4172], ["As", 0.6413, 0.8691, 0.4269], ["As", 0.8815, 0.6248, 0.4234], ["Ga", 0.9993, 0.249, 0.3719], ["Ga", 0.2555, 0.0016, 0.373], ["Ga", 0.0024, 0.7496, 0.374], ["Ga", 0.2386, 0.4928, 0.3745], ["Ga", 0.4973, 0.2485, 0.3738], ["Ga", 0.748, 0.9955, 0.3733], ["Ga", 0.4974, 0.7464, 0.3773], ["Ga", 0.7477, 0.5048, 0.3749], ["As", 0.125, 0.125, 0.3267], ["As", 0.375, 0.375, 0.3267], ["As", 0.125, 0.625, 0.3267], ["As", 0.375, 0.875, 0.3267], ["As", 0.625, 0.125, 0.3267], ["As", 0.875, 0.375, 0.3267], ["As", 0.625, 0.625, 0.3267], ["As", 0.875, 0.875, 0.3267], ["Ga", 0.0, 0.0, 0.2801], ["Ga", 0.25, 0.25, 0.2801], ["Ga", 0.0, 0.5, 0.2801], ["Ga", 0.25, 0.75, 0.2801], ["Ga", 0.5, 0.0, 0.2801], ["Ga", 0.75, 0.25, 0.2801], ["Ga", 0.5, 0.5, 0.2801], ["Ga", 0.75, 0.75, 0.2801], ["As", 0.125, 0.375, 0.2334], ["As", 0.375, 0.125, 0.2334], ["As", 0.125, 0.875, 0.2334], ["As", 0.375, 0.625, 0.2334], ["As", 0.625, 0.375, 0.2334], ["As", 0.875, 0.125, 0.2334], ["As", 0.625, 0.875, 0.2334], ["As", 0.875, 0.625, 0.2334], ["Ga", 0.0, 0.25, 0.1867], ["Ga", 0.25, 0.0, 0.1867], ["Ga", 0.0, 0.75, 0.1867], ["Ga", 0.25, 0.5, 0.1867], ["Ga", 0.5, 0.25, 0.1867], ["Ga", 0.75, 0.0, 0.1867], ["Ga", 0.5, 0.75, 0.1867], ["Ga", 0.75, 0.5, 0.1867], ["As", 0.125, 0.125, 0.14], ["As", 0.375, 0.375, 0.14], ["As", 0.125, 0.625, 0.14], ["As", 0.375, 0.875, 0.14], ["As", 0.625, 0.125, 0.14], ["As", 0.875, 0.375, 0.14], ["As", 0.625, 0.625, 0.14], ["As", 0.875, 0.875, 0.14], ["Ga", 0.0043, 0.9942, 0.094], ["Ga", 0.252, 0.2529, 0.0927], ["Ga", 0.0029, 0.503, 0.094], ["Ga", 0.2526, 0.7523, 0.092], ["Ga", 0.4991, 0.9982, 0.0896], ["Ga", 0.7416, 0.254, 0.0932], ["Ga", 0.5049, 0.4948, 0.0905], ["Ga", 0.7479, 0.7506, 0.0943], ["As", 0.1394, 0.3947, 0.0464], ["As", 0.3645, 0.1277, 0.0419], ["As", 0.1231, 0.8689, 0.0433], ["As", 0.3824, 0.6282, 0.0464], ["As", 0.6187, 0.3639, 0.0372], ["As", 0.8753, 0.1273, 0.0539], ["As", 0.6278, 0.8654, 0.0439], ["As", 0.873, 0.6242, 0.0489], ["Ga", 0.9991, 0.262, 0.0145], ["Ga", 0.2007, 0.0333, 0.9993], ["Ga", 0.9818, 0.7497, 0.9978], ["Ga", 0.2697, 0.515, 0.9933], ["Ga", 0.45, 0.2696, 0.9878], ["Ga", 0.7747, 0.9866, 0.0079], ["Ga", 0.5033, 0.7374, 0.9934], ["Ga", 0.7828, 0.4729, 0.0026], ["O", 0.3826, 0.4121, 0.9689], ["Hf", 0.1057, 0.5977, 0.5556], ["O", 0.9442, 0.6926, 0.5597], ["O", 0.0974, 0.1373, 0.4928], ["O", 0.9458, 0.113, 0.8973], ["O", 0.644, 0.1479, 0.4948], ["Hf", 0.9438, 0.8377, 0.8307], ["Hf", 0.6401, 0.2092, 0.6856], ["O", 0.2158, 0.155, 0.7584], ["O", 0.0836, 0.5378, 0.879], ["O", 0.3325, 0.6614, 0.7844], ["O", 0.641, 0.2268, 0.6217], ["O", 0.4403, 0.4898, 0.7335], ["O", 0.7334, 0.6958, 0.5223], ["Hf", 0.1413, 0.386, 0.8463], ["O", 0.0777, 0.7193, 0.8276], ["Hf", 0.797, 0.6246, 0.5885], ["O", 0.2896, 0.0007, 0.7001], ["O", 0.4293, 0.1812, 0.9375], ["O", 0.9109, 0.3748, 0.9831], ["O", 0.2989, 0.1217, 0.5331], ["Hf", 0.6289, 0.361, 0.8393], ["Hf", 0.1295, 0.1565, 0.5677], ["O", 0.4143, 0.7889, 0.6763], ["O", 0.0912, 0.1566, 0.9828], ["O", 0.7415, 0.3362, 0.721], ["O", 0.406, 0.3828, 0.6156], ["O", 0.693, 0.1882, 0.8524], ["O", 0.7619, 0.0789, 0.6848], ["O", 0.9998, 0.0113, 0.7239], ["O", 0.5709, 0.3892, 0.6741], ["O", 0.7974, 0.3533, 0.8063], ["O", 0.7361, 0.81, 0.9265], ["O", 0.547, 0.6347, 0.9437], ["Hf", 0.1284, 0.7093, 0.8945], ["O", 0.2819, 0.8904, 0.6196], ["Hf", 0.7628, 0.9412, 0.6314], ["O", 0.7443, 0.048, 0.9534], ["O", 0.0519, 0.9696, 0.816], ["O", 0.6977, 0.5137, 0.8636], ["Hf", 0.9264, 0.3711, 0.5546], ["O", 0.7225, 0.7753, 0.6098], ["Hf", 0.3366, 0.9583, 0.556], ["O", 0.5053, 0.1004, 0.7039], ["La", 0.0896, 0.9131, 0.6637], ["O", 0.9385, 0.9183, 0.6081], ["O", 0.3404, 0.345, 0.4874], ["O", 0.6667, 0.6439, 0.6978], ["Hf", 0.393, 0.7863, 0.8259], ["O", 0.2316, 0.44, 0.7914], ["O", 0.98, 0.502, 0.7122], ["O", 0.4669, 0.312, 0.8152], ["O", 0.0215, 0.2575, 0.7283], ["O", 0.8421, 0.6848, 0.8581], ["Hf", 0.3107, 0.7013, 0.6288], ["O", 0.904, 0.8902, 0.9839], ["O", 0.8951, 0.392, 0.878], ["Hf", 0.3682, 0.0745, 0.7498], ["Hf", 0.1709, 0.2344, 0.6893], ["Hf", 0.4188, 0.5242, 0.9114], ["O", 0.8772, 0.6221, 0.6491], ["O", 0.5895, 0.4839, 0.7916], ["Hf", 0.053, 0.1068, 0.7777], ["O", 0.8657, 0.8174, 0.7701], ["O", 0.8572, 0.351, 0.4905], ["Hf", 0.5907, 0.3997, 0.6055], ["Hf", 0.6324, 0.0091, 0.8356], ["O", 0.2334, 0.5975, 0.6808], ["Hf", 0.9066, 0.3763, 0.7485], ["Hf", 0.3524, 0.4448, 0.6765], ["La", 0.5273, 0.7096, 0.5273], ["O", 0.6197, 0.5821, 0.5985], ["O", 0.0337, 0.7216, 0.7036], ["Hf", 0.4018, 0.4946, 0.8008], ["O", 0.1918, 0.3184, 0.5593], ["Hf", 0.8504, 0.9426, 0.9209], ["O", 0.2805, 0.8005, 0.8751], ["Hf", 0.8555, 0.6912, 0.7125], ["Hf", 0.7053, 0.6514, 0.9082], ["Hf", 0.0608, 0.5591, 0.6576], ["La", 0.4032, 0.965, 0.9161], ["Hf", 0.8197, 0.982, 0.7401], ["O", 0.1437, 0.9666, 0.5572], ["O", 0.8038, 0.5579, 0.7617], ["O", 0.3367, 0.2747, 0.6995], ["O", 0.914, 0.9007, 0.4969], ["La", 0.1397, 0.6171, 0.7628], ["O", 0.0322, 0.6479, 0.9521], ["O", 0.441, 0.587, 0.6476], ["O", 0.4561, 0.7704, 0.5913], ["O", 0.1644, 0.3961, 0.6654], ["O", 0.0926, 0.3357, 0.9198], ["O", 0.3133, 0.4226, 0.8693], ["Hf", 0.006, 0.8566, 0.5507], ["O", 0.4503, 0.6114, 0.8537], ["O", 0.27, 0.5997, 0.9384], ["O", 0.802, 0.5482, 0.9468], ["O", 0.5052, 0.9881, 0.5251], ["O", 0.2749, 0.5634, 0.5728], ["O", 0.0045, 0.4668, 0.7994], ["O", 0.0139, 0.4842, 0.5983], ["O", 0.0307, 0.4816, 0.514], ["O", 0.1434, 0.133, 0.6353], ["O", 0.5377, 0.8626, 0.8539], ["O", 0.8704, 0.1223, 0.787], ["Hf", 0.8515, 0.5289, 0.8283], ["O", 0.477, 0.0947, 0.8541], ["O", 0.5964, 0.9043, 0.6562], ["Hf", 0.6272, 0.4896, 0.7278], ["O", 0.6627, 0.9986, 0.7734], ["Hf", 0.1094, 0.1577, 0.9153], ["O", 0.3757, 0.9326, 0.7867], ["O", 0.7767, 0.4331, 0.5807], ["O", 0.2308, 0.2066, 0.8691], ["O", 0.0042, 0.8414, 0.8973], ["O", 0.1259, 0.7379, 0.515], ["Hf", 0.5698, 0.7198, 0.6461], ["Hf", 0.9745, 0.4702, 0.9295], ["Hf", 0.3485, 0.3991, 0.5539], ["O", 0.039, 0.2439, 0.8251], ["O", 0.7146, 0.0353, 0.5807], ["O", 0.3472, 0.8317, 0.5086], ["O", 0.5271, 0.3778, 0.8953], ["O", 0.8237, 0.8561, 0.6899], ["O", 0.9633, 0.2109, 0.569], ["O", 0.4463, 0.0529, 0.6012], ["O", 0.4649, 0.5183, 0.5201], ["Hf", 0.5788, 0.1272, 0.5622], ["O", 0.4187, 0.8572, 0.9726], ["O", 0.125, 0.7025, 0.6151], ["Hf", 0.8696, 0.2138, 0.847], ["Hf", 0.4029, 0.2468, 0.8755], ["Hf", 0.4268, 0.9606, 0.6583], ["O", 0.7985, 0.9495, 0.8549], ["O", 0.5268, 0.3049, 0.5543], ["O", 0.2111, 0.0188, 0.9379]]}, "definitions": "The barrier for holes is the channel's valence edge less the insulator's, and that for electrons is the insulator's conduction edge less the channel's. By our own rule, the glass's valence edge passes over one filled level for every 20 anions, which in oxides usually puts it 0.2 to 0.7 eV under the highest, and with nitrogen can put it further. Its conduction edge passes over up to as many empty levels that are spread over fewer than ten atoms.", "run_times": ["r²SCAN and HSE06 on the channel's crystal in our DFT code (8 atoms): 46 s on 16 vCPUs (Intel Xeon).", "melt, quench and vibrations of the glass with PET-MAD, 6 runs (106 atoms): 1,339 to 1,938 s each on 4 vCPUs (AMD EPYC).", "r²SCAN relaxation of the glass in our DFT code, 6 runs (106 atoms): 173 to 441 s each on 16 vCPUs (AMD EPYC, Intel Xeon).", "levels of the glass in our DFT code, once with HSE06 and twice with dielectric-dependent PBE0, 6 runs (106 atoms): 516 to 2,639 s each on 16 vCPUs (AMD EPYC, Intel Xeon).", "melt and quench of the insulator on the channel with PET-MAD, 10 runs (224 atoms): 978 to 1,154 s each on 16 vCPUs (AMD EPYC, Intel Xeon).", "r²SCAN relaxation of the stack in our DFT code, 10 runs (224 atoms): 276 to 639 s each on 16 vCPUs (AMD EPYC, Intel Xeon)."]}